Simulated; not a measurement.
{"title": "the first reaction of F₂ near the Si–Si dimer bond of (*O)(*Si)(*SiH)SiH, on Si(100)-(2×1), with one H on each dimer atom", "sort": "an etchant's first reaction at a bond", "process": "chemical etching, by neutral molecules or atoms in a vacuum, with no ions, light or solvent", "equation": "the surface + F₂(g) → F (on a further Si51 and a further Si56) + F (on the site's own Si49), with the surface's Si41–Si49 and Si51–Si56 parted", "notation": "A star marks an atom that is bound to the rest of the solid, a dot a dangling bond, and (g) one molecule or atom in the gas.", "surface": "Si(100)-(2×1), with one H on each dimer atom. An O atom was put into one of the reacting atom's bonds to the solid.", "molecules": ["F₂, fluorine"], "method": {"slab": "The slab was cut from the bulk crystal, with 7 atomic layers and an H-capped back. The lowest 2 layers and their H are held. For this record DFT relaxed all but the 32 held atoms of the slab's 81 (Si₅₆H₂₄O), in a periodic cell of 10.87 by 10.87 Å at 90° (1.18 nm²) that is 25 Å high.", "dft": "Plane-wave PAW DFT, with a cutoff of 570 eV (around which the plane waves fade out), a 2×2 mesh of k-points shifted from Γ by 0.5 and 0.5 of a step, Gaussian smearing of 0.01 eV and a dipole correction. Each gas is one molecule in a box, at the same cutoff. Structures were converged on r²SCAN+rVV10's own forces, to 0.03 eV/Å unless a doubt says otherwise, by our optimiser, in which a learned potential only chooses the next point. Each energy is then a single point with a search for lower electronic states, magnetic ones included. The values in HSE06-D3(BJ), rev-vdW-DF2 and RPBE are such single points on r²SCAN+rVV10's structures, and not those methods' own minima or saddles. RPBE has no dispersion term, so can put a state that dispersion binds, as it does a large adsorbed molecule, far too high.", "search": "Paths were searched with the potential PET-MAD (PET-MAD-S 1.6, learned from r²SCAN without spin), with D3(BJ) added. From 3 choices of reacting atoms it relaxed 80 poses with the bonds half made, tried to climb from 16 of them to saddles, and drove the bonds from 10 other starts, and found 10 paths, repeats included. The choices were of these sorts: end on; side on. One of the lowest paths was then tried in DFT. A lower path, or another reaction altogether, may exist. Any barrier between the gas and the path's start wasn't searched for in DFT. Beside those counts, a second search from 40 new starts, with another learned potential, offered DFT no further path. Paths that begin after some other reaction were refused.", "zero_point_terms": "They are harmonic, from the vibrations of 12 atoms at and around the reacting bonds, with all the others held."}, "known_errors": ["Where 17 saddles from the same search were set against experiments, mostly for small molecules on silicon and metals, r²SCAN+rVV10's energy from the gas was off by 0.38 eV on average (70% of their mean size), and too low in 16. Against seven measured activation energies of eliminations from silanes, halodisilanes and germanes in the gas, r²SCAN+rVV10 with zero-point terms was off by 0.18 eV on average (8%), and missed our mark on the changes between like reactions (0.28 eV off, or about 100% of their mean size). On those molecules ωB97M-V (7%) and CCSD(T) (5%) met our marks. The highest step of one atom's removal didn't predict the measured activation energies of eight whole etches of Si and SiO₂, and missed our mark. Three of those, all by halogens or their atoms, had a stage for which no path to a stable product was found, and the other five were off by 0.8 eV on average (about 80%).", "In a random 44 steps with a whole barrier, a harder search from another seed moved that by a mean 0.04 eV (3%), and lowered no highest saddle by over 0.05 eV, but in two it found only a barrier 0.3 or 0.5 eV (5 or 48%) higher. Of eight with a partial or stray path, it lowered one by 1.05 eV (75% of those barriers' mean). Of 11 with no barrier, it gave a saddle in one. ", "Energies are electronic ones, extrapolated to no smearing, with no zero-point, thermal or entropy terms and no spin–orbit coupling. They hold for this slab and coverage, and the slab's size wasn't varied for this case.", "Only this bond was searched, so the etchant may react more easily at another. "], "doubts": ["This is the flat monohydride, whereas a wafer that was last cleaned in HF is rougher and richer in H.", "Some of these results are doubtful; see the notes after them."], "reacting_bonds": {"mechanism_searched": "A search for the cleavage of just this bond found no path from the whole etchant and surface. So this one asked only for one F–F bond's parting beside it, and the equation tells what followed. A further try then did find a path for that cleavage, which has a record of its own.", "how_the_search_began": "side on", "bonds_to_break": ["F82–F83"], "pairs_that_the_search_drew_together": ["Si49–F82", "Si52–F83"], "bonds_free_to_break_or_stay": ["Si49–Si52"]}, "outcome": "No barrier was found along this path. DFT followed it downhill to the reacted state. It starts 0.16 eV below the reactants apart, with the gas's nearest atom 2.9 Å from one of the surface's.", "values": [{"quantity": "barrier from the path's start to its end", "definition": "No saddle was found, in r²SCAN+rVV10. The other methods didn't test that.", "eV": {"r²SCAN+rVV10": 0.0}}, {"quantity": "reaction energy", "definition": "The energy of the path's end less that of the reactants apart. It's negative where the step releases energy. The product is the minimum in which this path ends, and may not be the lowest.", "eV": {"r²SCAN+rVV10": -6.19, "HSE06-D3(BJ)": -6.0, "rev-vdW-DF2": -5.95, "RPBE": -5.28}, "agreement": "The slab's 3 methods with dispersion agree on the sign, and span 0.24 eV, or 4% of r²SCAN+rVV10's value. RPBE, without dispersion, has the same sign as r²SCAN+rVV10.", "zero_point_term_to_add_eV": {"r²SCAN+rVV10": 0.06}}], "states": {"about": "All of these are r²SCAN+rVV10's, unless a key names another method. An atom's number is its place in the cell, and a bonded neighbour is any atom within about 1.3 times the sum of the covalent radii, which at a saddle can be a mere contact. Energies count from the surface before the step, with any arriving gas far away. Stiff vibrations are the harmonic ones above 1300 cm⁻¹, of the atoms around the reacting bonds alone. Bader's charges are left out where their basins were doubtful, and on a slab with covalent bonds between like atoms, where their signs can mislead. Löwdin's are on another scale, and are too positive by the electrons that their orbitals miss, as their mean shows. A slab's gap and edges are those of the whole thin slab at its k-points, surface states and underside included, so they aren't the material's own. Those points omit Γ, so they can overstate even the slab's gap, and serve only to compare states. Where a molecule has no bound empty level, its LUMO is a state of its box. The dipole is the whole cell's, and is positive where its positive end is on top.", "in_order": [{"state": "the surface before the step", "is": "a minimum", "lengths_Å": {"Si49–Si52": 2.41}, "stiff_vibrations_per_cm": [2151, 2177], "bonded_neighbours_Å": {"Si49": "H73 1.49, O81 1.64, Si41 2.34, Si52 2.41", "Si52": "H76 1.49, Si44 2.35, Si43 2.37, Si49 2.41"}, "loewdin_charges_e": {"Si49": 0.73, "Si52": 0.1, "mean of all atoms": 0.04}, "gap_eV": {"r²SCAN+rVV10": 1.85, "HSE06-D3(BJ)": 2.28}, "band_edges_from_the_vacuum_eV": {"r²SCAN+rVV10": {"highest_filled": -5.33, "lowest_empty": -3.48}, "HSE06-D3(BJ)": {"highest_filled": -5.58, "lowest_empty": -3.29}}, "dipole_e_Å": 0.01}, {"state": "the arriving gas", "is": "a molecule of F₂", "lengths_Å": {"F82–F83": 1.4}, "bonded_neighbours_Å": {"F82": "F83 1.40", "F83": "F82 1.40"}, "loewdin_charges_e": {"F82": 0.02, "F83": 0.02, "mean of all atoms": 0.02}, "homo_lumo_gap_eV": {"r²SCAN+rVV10": 4.73, "HSE06-D3(BJ)": 7.19}}, {"state": "the path's start", "is": "no minimum, but the point from which DFT's free relaxation began, as the potential's search placed it", "energy_eV": -0.16, "lengths_Å": {"F82–F83": 1.45, "Si49–F82": 3.71, "Si52–F83": 3.52, "Si49–Si52": 2.41}}, {"state": "the path's end", "is": "a minimum", "energy_eV": -6.19, "lengths_Å": {"F82–F83": 3.02, "Si49–F82": 1.62, "Si52–F83": 4.29, "Si49–Si52": 2.37}, "stiff_vibrations_per_cm": [2142, 2242], "bonded_neighbours_Å": {"Si49": "H73 1.48, F82 1.62, O81 1.64, Si52 2.37", "Si52": "H76 1.50, Si44 2.34, Si43 2.35, Si49 2.37", "F82": "Si49 1.62", "F83": "Si51 1.80, Si56 1.82"}, "loewdin_charges_e": {"Si49": 1.22, "Si52": 0.07, "F82": -0.5, "F83": -0.4, "mean of all atoms": 0.04}, "gap_eV": {"r²SCAN+rVV10": 0.94, "HSE06-D3(BJ)": 1.37}, "dipole_e_Å": -0.04, "other_bonds_since_the_reactants": "Si51–F83 and Si56–F83 formed, and Si41–Si49 and Si51–Si56 parted"}]}, "structures": {"about": "Positions in Å of the reacting groups and the atoms that hold them, with the vacuum along +z. The minima and saddles are r²SCAN+rVV10's. The slab is periodic in its plane, so two bonded atoms may be printed a cell apart.", "the path's start": "Si41 4.24 6.74 13.73; Si43 4.00 1.48 13.78; Si44 6.76 4.15 13.72; Si49 3.58 5.11 15.28; Si51 2.19 0.52 14.98; Si52 5.05 3.22 15.01; Si56 0.40 2.12 14.96; H73 3.69 5.63 16.66; H76 5.56 2.74 16.33; O81 2.00 4.75 15.00; F82 3.45 3.55 18.64; F83 2.76 2.74 17.66", "the path's end": "Si41 4.01 6.57 13.84; Si43 4.07 1.41 13.71; Si44 6.70 4.16 13.69; Si49 3.44 4.26 16.05; Si51 2.51 0.14 14.91; Si52 5.18 3.00 15.05; Si56 -0.01 2.44 14.87; H73 3.81 5.46 16.83; H76 5.89 2.30 16.16; O81 2.08 4.48 15.17; F82 2.96 3.18 17.16; F83 1.27 1.31 15.50"}, "notes_on_the_results": {"doubts": ["By the path's end, Si41–Si49 and Si51–Si56 parted too. The search didn't ask for that, and the energies include it."]}, "run_times": ["relaxations with the learned potential PET-MAD and D3(BJ) (81 atoms): 50 s on 8 vCPUs (Intel Xeon).", "r²SCAN+rVV10 relaxation, with the learned potential PET-MAD choosing the steps, 9 runs (81 to 83 atoms): 29 to 164 s each on 16 vCPUs (AMD EPYC, Intel Xeon).", "r²SCAN+rVV10 single point, with a search for lower electronic states, 13 runs (81 to 83 atoms): 47 to 384 s each on 16 vCPUs (AMD EPYC, AMD EPYC 9755, Intel Xeon).", "search for the step's paths with the learned potential PET-MAD and D3(BJ), 2 runs (83 atoms): 540 to 2,451 s each on 16 vCPUs (AMD EPYC).", "starts for a second search with the learned potential PET-MAD and D3(BJ), 2 runs (83 atoms): 200 to 350 s each on 8 vCPUs (AMD EPYC, Intel Xeon).", "searches for saddles and their ends with a learned potential, and not DFT, 2 runs (83 atoms): 132 to 167 s each on one shared H100.", "search for the lowest product with the learned potential PET-MAD and D3(BJ) (83 atoms): 138 s on 16 vCPUs (AMD EPYC).", "r²SCAN+rVV10 relaxation of a molecule in the DFT code, with the learned potential PET-MAD choosing the steps (2 atoms): 16 s on 8 vCPUs (AMD EPYC).", "r²SCAN+rVV10 single point of a molecule in the DFT code, with a search for lower electronic states (2 atoms): 18 s on 8 vCPUs (AMD EPYC).", "rev-vdW-DF2 single point of a molecule in the DFT code, with a search for lower electronic states (2 atoms): 8 s on 8 vCPUs (AMD EPYC).", "RPBE single point of a molecule in the DFT code, with a search for lower electronic states (2 atoms): 5 s on 8 vCPUs (AMD EPYC).", "HSE06-D3(BJ) single point of a molecule in the DFT code, with a search for lower electronic states (2 atoms): 14 s on 8 vCPUs (AMD EPYC).", "ωB97M-V single point of a molecule in the DFT code, with a search for lower electronic states (2 atoms): 33 s on 8 vCPUs (AMD EPYC).", "rev-vdW-DF2 single point, with a search for lower electronic states, 7 runs (81 to 83 atoms): 50 to 150 s each on 16 vCPUs (AMD EPYC, Intel Xeon).", "RPBE single point, with a search for lower electronic states, 7 runs (81 to 83 atoms): 29 to 104 s each on 16 vCPUs (AMD EPYC, AMD EPYC 9755, Intel Xeon).", "HSE06-D3(BJ) single point, with a search for lower electronic states, 7 runs (81 to 83 atoms): 212 to 821 s each on 16 vCPUs (AMD EPYC, Intel Xeon).", "ωB97M-V single point, with a search for lower electronic states, 5 runs (81 to 83 atoms): 971 to 3,490 s each on 16 vCPUs (AMD EPYC, Intel Xeon).", "r²SCAN+rVV10 force constants by finite differences in the DFT code, 6 runs (81 to 83 atoms): 737 to 1,209 s each on 16 vCPUs (AMD EPYC 9755, Intel Xeon 6975P-C).", "r²SCAN+rVV10 force constants by finite differences in the DFT code (2 atoms): 20 s on 8 vCPUs (AMD EPYC).", "r²SCAN+rVV10 search for saddles and their ends in the DFT code, with the learned potential PET-MAD choosing the steps (83 atoms): 338 s on 16 vCPUs (Intel Xeon).", "search for open lines to the bond with the learned potential PET-MAD and D3(BJ) (83 atoms): 518 s on 16 vCPUs (AMD EPYC).", "r²SCAN+rVV10 search for a direct attack in the DFT code, with the learned potential PET-MAD choosing the steps, 2 runs (83 atoms): 152 to 414 s each on 16 vCPUs (AMD EPYC).", "first guesses at the step's saddles with the learned potential PET-MAD and D3(BJ) (83 atoms): 340 s on 16 vCPUs (AMD EPYC).", "relaxations with a learned potential, and not DFT (83 atoms): 33 s on one shared H100.", "checks of the proposed structures with the learned potential PET-MAD and D3(BJ) (83 atoms): 21 s on 8 vCPUs (AMD EPYC).", "search for an intact product with the learned potential PET-MAD and D3(BJ) (83 atoms): 258 s on 16 vCPUs (Intel Xeon).", "single points of a molecule or a capped cluster in HSE06-D3(BJ), ωB97M-V, r²SCAN+rVV10, in a triple-zeta basis, in the DFT code, 4 runs (2 to 21 atoms): 4 to 27 s each on 8 vCPUs (AMD EPYC, Intel Xeon).", "CCSD(T) of a molecule or a capped cluster in a triple-zeta basis, with MP2 in a quadruple-zeta one, in the DFT code, 3 runs (19 to 21 atoms): 66 to 168 s each on 16 vCPUs (AMD EPYC).", "CCSD(T) of a molecule or a capped cluster in a triple-zeta basis, with MP2 in a quadruple-zeta one, in the DFT code (2 atoms): 6 s on 8 vCPUs (AMD EPYC)."]}